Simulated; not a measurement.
{"formula": "Pd2HfGa", "space_group": "Fm-3m", "property": "relaxed structure and ground state", "method": {"name": "r²SCAN+D3", "program": "dft", "in_general": "The crystal is relaxed with density functional theory in a plane-wave PAW code, using r²SCAN+D3, with spin. That is r²SCAN, a meta-GGA functional, with the D3(BJ) correction for dispersion forces. DFT starts from a learned potential's guess (PET-MAD or PET-OMat) where that lies near the starting structure, and from the starting structure too where the guess goes far. A few collinear magnetic orders are tried wherever a moment survives, and the relaxation keeps the starting symmetry unless such an order lowers it. All this is at 0 K, for perfectly ordered crystals, without zero-point energy, spin–orbit coupling or a Hubbard U. D3 adds an attraction between pairs of atoms, whose strength goes by their elements and their numbers of neighbours. It is used with Becke–Johnson damping and without its three-body term. D4 has one, but its pair terms differ too, since they depend on charges and have other fitted numbers. In the binding between layers, chains or molecules, that difference outweighed the triples in about half of 38 crystals that we compared. For some elements the pairs' strength can change abruptly with the number of neighbours, which put steps of up to 75 meV per atom in the energies of their measured crystals as we scaled the cells. Such steps turned up with Cr, Mn, Fe, Co, Ni, Ge, Mo, Tc, Ru, Pd, In, Sn, W, Re, Tl and Pb, though seldom with some of them."}, "notes": ["The dispersion term of r²SCAN+D3 can change abruptly with an atom's number of neighbours. As we scaled measured crystals' cells, this put steps of up to 2 meV per atom in the energies of some with Pd. We didn't check this crystal or its elements' references for such a step. One could make its cell and energy wrong."], "structure": {"cell": {"a": 6.343}, "sites": [["Pd", "8c", 0.25, 0.25, 0.25], ["Hf", "4a", 0, 0, 0], ["Ga", "4b", 0.5, 0.5, 0.5]], "relaxed_in": "r²SCAN+D3", "starting_structure": "a calculated one from the Alexandria database", "before_relaxation": {"space_group": "Fm-3m", "cell": {"a": 6.421}, "sites": [["Pd", "8c", 0.25, 0.25, 0.25], ["Hf", "4a", 0, 0, 0], ["Ga", "4b", 0.5, 0.5, 0.5]]}}, "values": {"volume_Å3_per_atom": 15.95, "density_g_per_cm3": 12.0, "formation_energy_eV_per_atom": -0.755, "band_gap_eV": 0.0, "magnetic_order": "none"}, "notes_on_the_results": {"notes": ["Relaxed Pd₂HfGa: space group Fm-3m, 4 atoms in the primitive cell, 15.95 Å³ per atom, 12.00 g/cm³", "Neighbours: Pd has 4 Ga at 2.75 Å, 4 Hf at 2.75 Å and 6 Pd at 3.17 Å. Hf has 8 Pd at 2.75 Å and 6 Ga at 3.17 Å. Ga has 8 Pd at 2.75 Å and 6 Hf at 3.17 Å.", "Formation energy: −0.755 eV per atom, from fcc Pd (space group Fm-3m, ferromagnetic in r²SCAN+D3, unlike the real metal; the moments lower it by about 10 meV per atom), hcp Hf (space group P6_3/mmc) and α-Ga (space group Cmce).", "Magnetism: no moments. No lower state came from starting with parallel spins.", "Band gap (r²SCAN+D3): none, so it is a metal. The density of states at the Fermi level, averaged over about 0.1 eV, is 0.53 per eV per atom."]}, "run_times": {"this_calculation": ["The learned potential PET-MAD, first guess at the structure, which DFT may not use (4 atoms): 13 s on 4 vCPUs (Intel Xeon).", "r²SCAN+D3 single point, 4 runs (4 atoms): from 4 s to 7 s (both of those: 8×8×8 k-mesh, spin-polarised, light settings) on 4 vCPUs (Intel Xeon), summing to 22 s.", "r²SCAN+D3 relaxation, 2 runs (4 atoms): 7 s (8×8×8 k-mesh, 5 steps) and 8 s (15×15×15 k-mesh, 3 steps) on 4 vCPUs (Intel Xeon).", "r²SCAN+D3 single point with band energies (4 atoms, 9×9×9 k-mesh, bands at 132 k-points): 6 s on 4 vCPUs (Intel Xeon).", "s-dftd3, D3 dispersion energies at several volumes (4 atoms): 1 s on 4 vCPUs (Intel Xeon).", "Together these used 3.8 vCPU-minutes."]}}